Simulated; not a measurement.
{"formula": "TlNp(SO4)2", "space_group": "C2/m", "property": "magnetic ground state among collinear orders", "method": {"name": "r²SCAN", "program": "dft", "known_error": "On compounds of Ce, Yb and the actinides in our tests, it told rightly whether a magnet has a net moment or is an antiferromagnet in 29 of 41, and gave moments to 30 of 43 that have no magnetic order."}, "notes": ["The moments are spins alone, and a site's is that within a sphere whose radius is about 0.4 of its atom's shortest bond.", "The values with spin–orbit coupling rest on a further run, with no atom moved and the spins started along c. All the others leave it out. A small change in an actinide's spin doesn't show that the coupling matters little.", "A partly filled 5f shell has several states in r²SCAN, and a calculation can end in one that is up to 0.1 eV per atom above the lowest, with another gap and another ranking of the magnetic orders. An order of the 5f electrons can distort a crystal far more here than it really does: in our tests it strained a cubic one by 3.5%.", "The moments on neptunium are the spins alone, without the orbital moment, which opposes the spin and is usually as large or larger. The real moments on neptunium, and their order, may be quite different, or they may vanish.", "r²SCAN puts the filled 5f levels of neptunium too high and the empty ones too low, so the real gap may be much wider than r²SCAN's, as it was by 1.5 to 2 eV in our tests of three dioxides."], "caution": "Some of these results are doubtful; see the notes after them.", "values": {"magnetic_order": "ferromagnetic", "kind_of_order_is_decided_in_this_method": false, "net_moment_μB_per_formula_unit": 4.0, "magnetisation_T": 0.24, "site_moments_μB": {"Np": 3.52}, "with_spin_orbit": {"sizes_of_spin_moments_μB": {"Np": 3.4}, "net_spin_moment_μB_per_formula_unit": 3.89}, "without_it_on_the_same_k_points": {"sizes_of_spin_moments_μB": {"Np": 3.52}, "net_spin_moment_μB_per_formula_unit": 4.0}, "list_of_orders": [{"order": "spins opposed in none of the Np–Np pairs at 4.84 Å and all at 8.90 Å", "energy_meV_per_magnetic_atom": 0.0}, {"order": "parallel spins", "energy_meV_per_magnetic_atom": 0}, {"order": "spins opposed in half of the Np–Np pairs at 4.84 Å and none at 8.90 Å", "energy_meV_per_magnetic_atom": 0.1}, {"order": "spins opposed in all of the Np–Np pairs at 4.84 Å and all at 8.90 Å", "energy_meV_per_magnetic_atom": 0.9}]}, "structure": {"cell": {"a": 8.039, "b": 5.396, "c": 8.905, "beta": 94.3}, "sites": [["Tl", "2a", 0, 0, 0], ["Np", "2c", 0, 0, 0.5], ["S", "4i", 0.4085, 0, 0.7218], ["O", "4i", 0.2949, 0, 0.579], ["O", "4i", 0.3215, 0, 0.8582], ["O", "8j", 0.0151, 0.2752, 0.7141]], "relaxed_in": "r²SCAN", "starting_structure": "a calculated one from the Alexandria database"}, "ground_state": {"method": "r²SCAN", "program": "dft", "energy_above_hull_meV_per_atom": 0}, "notes_on_the_results": {"notes": ["By their coarse meshes of k-points, the list's energies can be several meV off.", "The lowest orders that were compared lie within 1 meV per magnetic atom of each other, so in this method the crystal would order only below about 10 K, if at all, unless other pairs of spins couple more strongly.", "The crystal's relaxation began in space group P-3m1 with 12 atoms in the primitive cell, and didn't keep that symmetry.", "The magnetic order is undecided, since the lowest states are too close to rank with confidence. One of them has opposed spins and no net moment, and the values are for another.", "This is the lowest state found from 17 collinear starts. The list's distances and energies, per Np, are from rougher runs with fewer k-points, on one structure close to the final one. The list leaves out further states, from +0.9 up.", "The states in the list of orders may have different fillings of the f orbitals, and much of their differences in energy may not be a coupling of the spins.", "Parallel spins gain 269 meV per Np by a distortion that changes the crystal's symmetry, to which an opposed order led. Much of that gain may come from another filling of the f orbitals, and not from the atoms' moves."]}}